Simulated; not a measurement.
{"formula": "NiRuIr2", "space_group": "P4/mmm", "property": "relaxed structure and formation energy", "method": {"name": "r²SCAN", "program": "our DFT code", "known_error": "On magnetic metals in our tests, it missed measured formation enthalpies by 0.08 eV per atom and volumes by 2% on average. Its competing phases and elements may have used any of our builds. Put on one zero, their energies agreed within 0.13 meV per atom in nine of ten, but about one magnetic run in fifty ended in another state."}, "notes": ["A learned potential took the relaxation's first steps, and DFT finished it. No distortion of lower symmetry was looked for, except any that an order of spins or orbitals brings, so the crystal may be unstable against one.", "The values with spin–orbit coupling rest on a further run, with no atom moved and the spins started along c. All the others leave it out. In our tests on six compounds, our DFT code and VASP differed by 0.01 eV per atom on average in the coupling's effect on the formation energy.", "The hull is built from a list of measured and predicted phases of these elements, in the same method. Most of those were relaxed by a learned potential and then loosely by DFT, which in a few left the potential's cell as it was.", "In our tests the cohesive energies of 22 transition metals missed by 0.4 eV per atom on average, and a compound carries its elements' errors in proportion.", "The states at the Fermi level are averaged over about 0.1 eV.", "The formation energy is relative to ferromagnetic fcc Ni, hcp Ru and fcc Ir.", "Our list of phases has no other structure of this formula, so none was compared.", "r²SCAN can give a metal moments that are too large, or that the real one lacks, and can choose the wrong order."], "structure": {"cell": {"a": 2.687, "c": 7.301}, "sites": [["Ni", "1a", 0, 0, 0], ["Ru", "1b", 0, 0, 0.5], ["Ir", "2h", 0.5, 0.5, 0.2432]], "relaxed_in": "r²SCAN", "before_relaxation": {"source": "a calculated one from the Alexandria database", "space_group": "P4/mmm", "cell": {"a": 2.71, "c": 7.376}, "sites": [["Ni", "1a", 0, 0, 0], ["Ru", "1b", 0, 0, 0.5], ["Ir", "2h", 0.5, 0.5, 0.2438]]}}, "values": {"formation_energy_eV_per_atom": 0.003, "energy_above_hull_meV_per_atom": 40, "cohesive_energy_eV_per_atom": 6.3, "band_gap_eV": 0.0, "states_at_fermi_level_per_eV_per_atom": 1.17, "unenhanced_sommerfeld_coefficient_mJ_per_K2_per_mol_of_atoms": 2.76, "density_g_per_cm3": 17.14, "volume_Å3_per_atom": 13.18, "magnetic_order": "ferromagnetic", "kind_of_order_is_decided_in_this_method": true, "net_moment_μB_per_formula_unit": 0.73, "formation_energy_with_spin_orbit_eV_per_atom": -0.007, "band_gap_with_spin_orbit_eV": 0.0, "states_at_fermi_level_with_spin_orbit_per_eV_per_atom": 1.19, "dimensions_of_bonding": 3, "is_polar": false, "nearest_neighbours_Å": {"Ni–Ir": 2.6, "Ru–Ir": 2.67}, "neighbours": {"Ni": "8 Ir at 2.60 Å and 4 Ni at 2.69 Å [cuboctahedron]", "Ru": "8 Ir at 2.67 Å and 4 Ru at 2.69 Å [cuboctahedron]", "Ir": "4 Ni at 2.60 Å, 4 Ru at 2.67 Å and 4 Ir at 2.69 Å [cuboctahedron]"}, "shortest_distances_of_other_pairs_Å": {"Ni–Ru": 3.65}, "lowest_mixture_of_other_formulas": [{"formula": "NiIr", "space_group": "I4_1/amd", "share_of_atoms": 0.5, "formation_energy_eV_per_atom": -0.021, "structure_is_from": "Alexandria"}, {"formula": "RuIr", "space_group": "Pmma", "share_of_atoms": 0.5, "formation_energy_eV_per_atom": -0.052, "structure_is_from": "our own calculations"}], "energy_above_that_mixture_meV_per_atom": 40}, "run_times": {"relaxation_and_ground_state": ["The learned potential PET-OMat, first guess at the structure, which DFT may not use (4 atoms): 9 s on 4 vCPUs (AMD EPYC).", "Our DFT code, r²SCAN single point, 10 runs: from 4 s (4 atoms, 588 k-points, light settings) to 15 s (4 atoms, 768 k-points, spin-polarised, light settings) on 4 vCPUs (Intel Xeon), summing to 94 s.", "Our DFT code, r²SCAN single point, 2 runs (spin-polarised): 17 s (16 atoms, 192 k-points, light settings) and 36 s (8 atoms, 1,944 k-points) on 16 vCPUs (Intel Xeon).", "Our DFT code, r²SCAN relaxation, 2 runs (4 atoms, 726 k-points, spin-polarised, 6 steps): 19 to 20 s each on 4 vCPUs (Intel Xeon).", "Our DFT code, r²SCAN relaxation, 2 runs (spin-polarised): 11 s (8 atoms, 392 k-points, 4 steps) and 24 s (4 atoms, 3,888 k-points, 6 steps) on 16 vCPUs (Intel Xeon).", "Our DFT code, r²SCAN single point, 4 runs (8 atoms, spin-polarised, light settings): from 46 s (300 k-points) to 99 s (400 k-points) on 4 vCPUs (Intel Xeon), summing to 4.7 min.", "Our DFT code, r²SCAN single point, 2 runs (16 atoms, spin-polarised, light settings): 20 s (150 k-points) and 46 s (320 k-points) on 16 vCPUs (Intel Xeon).", "Our DFT code, r²SCAN single point with band energies (4 atoms, 3,888 k-points, bands at 355 k-points, spin-polarised): 21 s on 16 vCPUs (Intel Xeon).", "Our DFT code, r²SCAN single point with density of states (4 atoms, 3,200 k-points, spin-polarised): 9 s on 16 vCPUs (AMD EPYC).", "Our DFT code, r²SCAN+SOC single point with density of states (4 atoms, 3,200 k-points): 38 s on 16 vCPUs (Intel Xeon).", "Together these used 87 vCPU-minutes."]}}